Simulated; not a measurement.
{"formula": "La8PdCu2", "space_group": "C2/m", "property": "plasma frequency and Fermi velocity", "method": {"name": "r²SCAN", "program": "The DFT code and BoltzTraP2 26.3.1", "known_error": "In our tests on 28 metals, its plasma frequencies missed the measured ones by 13% in the median and were mostly too high, most of all in the magnets Fe and FeSn, at 1.7 and 2.6 times the measured."}, "notes": ["BoltzTraP2 interpolated the bands from 11012 irreducible k-points. The sums over the Fermi surface are at 300 K, without spin–orbit coupling. The plasma frequency is Drude's, unscreened. All electrons are taken to have one mean free path λ, which isn't calculated. Correlations that make electrons heavier are left out."], "values": {"plasma_frequency_eV": 2.44, "rms_fermi_velocity_1e5_m_per_s": 2.83, "resistivity_times_mean_free_path_1e-16_ohm_m2": 24.8, "lowest_plasma_frequency_eV": 1.86, "highest_plasma_frequency_eV": 2.86, "resistivity_times_mean_free_path_along_best_axis_1e-16_ohm_m2": 18.4, "resistivity_times_mean_free_path_along_worst_axis_1e-16_ohm_m2": 38.9}, "structure": {"cell": {"a": 18.775, "b": 5.196, "c": 6.97, "beta": 103.62}, "sites": [["La", "4i", 0.087, 0, 0.4533], ["La", "4i", 0.1702, 0, -0.0186], ["La", "4i", 0.3025, 0, 0.6505], ["La", "4i", 0.4678, 0, 0.2069], ["Pd", "2a", 0, 0, 0], ["Cu", "4i", 0.316, 0, 0.2507]], "relaxed_in": "r²SCAN", "starting_structure": "a calculated one from the Alexandria database"}, "ground_state": {"method": "r²SCAN", "program": "dft", "energy_above_hull_meV_per_atom": 29, "magnetic_order": "none"}, "notes_on_the_results": {"notes": ["The plasma frequency is 2.86 eV along b, 2.49 at 20° from c and 1.86 at 20° from the normal to the bc plane, with a root mean square of 2.44. On their own k-mesh, these sums have 0.86 states per eV and atom at the Fermi level.", "The resistivity times λ is 18.4 × 10⁻¹⁶ Ω m² along b, 24.4 at 19° from c and 38.9 at 19° from the normal to the bc plane, with a harmonic mean of 24.8."]}, "run_times": {"this_property": ["r²SCAN single point with band energies, 23 runs (11 atoms, 162 k-points): from 16 s (bands at 70 k-points) to 83 s (bands at 1,101 k-points) on 16 vCPUs (AMD EPYC), summing to 18 min.", "BoltzTraP2, band interpolation and Boltzmann transport, 4 runs (11 atoms): from 4 s (9 bands, 70 irreducible k-points) to 11 s (11 bands, 1,332 irreducible k-points) on 4 vCPUs (AMD EPYC), summing to 24 s.", "BoltzTraP2, band interpolation and Boltzmann transport, 2 runs (11 atoms, 11 bands): 37 s (3,630 irreducible k-points) and 6.8 min (11,012 irreducible k-points) on 32 vCPUs (AMD EPYC).", "Together these used 8.8 vCPU-hours."]}}